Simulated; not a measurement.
{"material": "amorphous Si₅₉Al₂₁Ta₂₀ oxide", "family": "silicate, aluminate and oxynitride glasses", "design": {"Al": 21, "Mg": 0, "Sr": 0, "La": 0, "Y": 0, "Sc": 0, "Ta": 20, "Ti": 0, "nitrogen": 0}, "nominal_atomic_percent": {"Si": 19.7, "Al": 7.01, "Ta": 6.68, "O": 66.61}, "method": "A learned potential (a NEP fitted to r²SCAN) cooled 16 melts of about 399 atoms from 3770 K at 7 K/ps in LAMMPS. Anions were kept from pairing in the melts, and any percentage of N in the name is of the anions. The densities and neighbours are the potential's, at 300 K, over the 16 that stayed amorphous. The mean coordination counts the anions around a cation, which lie within 2.4 Å of Al, 2.1 Å of Si and 2.6 Å of Ta. The neighbours are counted in the same way. The rest are means over small cells, which the potential quenched faster. r²SCAN in the DFT code relaxed the atoms without spin, in a cell whose volume the potential had set, and HSE06 was run on the result. A gap lies between a cell's highest filled and lowest empty levels at Γ, so tail and defect states count. The formation energy is from the elements' crystals and O₂ and N₂ molecules, with no correction. The quench is many orders of magnitude faster than any real melt's, and the glass has no hydrogen or pores, so a deposited film may be denser or lighter. This composition may crystallise or unmix when it is really melted.", "check_against_measurements": {"summary": "This method's density was compared with 56 measurements on bulk silicate, aluminate and oxynitride glasses, of which 23 were new after the potential's last refit. It was 4% low on average and 11% low at worst, in the only glass with Ta, and a change between two glasses was off by 3.7% (root mean square). Only one glass had Ti, and every one with nitrogen also had Mg, Sr, Sc, Y or La. The number density is the same quantity over the known mean mass, so it has the same errors. No deposited film was compared, and nor was any gap, formation energy or coordination number.", "properties": {"density": {"bar": "met", "least_change_taken_as_resolved": "8%"}, "number density": {"bar": "met", "least_change_taken_as_resolved": "8%"}}}, "density_g_per_cm3": {"mean": 3.279, "standard_error": 0.017}, "atoms_per_nm3": {"mean": 65.499, "standard_error": 0.356}, "mean_coordination": {"mean": 4.225, "standard_error": 0.008}, "formation_energy_ev_per_atom": {"mean": -2.943, "standard_error": 0.004}, "r2scan_gap_ev": {"mean": 3.6, "standard_error": 0.093}, "hse06_gap_ev": {"mean": 4.791, "standard_error": 0.098}, "each_glass_density_g_per_cm3": [3.263, 3.26, 3.279, 3.219, 3.273, 3.235, 3.285, 3.277, 3.315, 3.238, 3.384, 3.184, 3.314, 3.392, 3.165, 3.384], "neighbours": {"Al": {"O": {"number": 4.116, "distance_angstrom": 1.784}}, "Si": {"O": {"number": 4.002, "distance_angstrom": 1.626}}, "Ta": {"O": {"number": 5.0, "distance_angstrom": 1.952}}}, "small_cells": {"asked": 6, "relaxed": 6, "with_hse06": 6, "whose_relaxation_ended_early": 0, "with_crystalline_order": 0}, "run_times": ["a learned potential's quench at 7 K/ps in LAMMPS, 4 melts to a run, 4 runs (398 to 401 atoms): 2,603 to 5,820 s each on 4 vCPUs (AMD EPYC, Intel Xeon).", "a learned potential's quench of 6 small cells in LAMMPS (78 atoms): 349 s on 4 vCPUs (AMD EPYC).", "r²SCAN relaxation, 6 runs (78 to 83 atoms): 34 to 67 s each on 16 vCPUs (AMD EPYC, Intel Xeon).", "r²SCAN single point, 6 runs (78 to 83 atoms): 6 to 12 s each on 16 vCPUs (AMD EPYC, Intel Xeon).", "HSE06 single point, 6 runs (78 to 83 atoms): 13 to 35 s each on 16 vCPUs (AMD EPYC, Intel Xeon)."]}